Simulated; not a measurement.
{"formula": "C10H16MgO14", "space_group": "P2/m", "property": "refractive index and optical absorption", "method": {"name": "r²SCAN+rVV10 by independent particles, moved to HSE06's gap, without excitons, local fields, phonons or spin–orbit coupling", "program": "dft", "known_error": "In our tests on three crystals of molecules or rare-gas atoms the refractive index was 6 to 9% too high, partly because their relaxed cells are denser than the measured ones."}, "notes": ["Local fields, which are strong in a molecule or a molecular ion, would lower the index most along its bonds, and can halve the birefringence, though they hardly changed a carbonate's.", "The onsets rest on HSE06's gap, which is too narrow in such crystals, and leave out excitons, which lower a real edge and so take back much of that error, or reverse it. In our two tests, that gap lay 0.3 and 0.4 eV above the measured edge of absorption.", "Coordinates of k are in the reciprocal axes of the conventional cell.", "The remaining notes are on the crystal's structure and ground state.", "In a crystal of molecules, the gap in r²SCAN+rVV10 was typically 35 to 45% narrower than by G₀W₀ in our tests."], "structure": {"cell": {"a": 6.197, "b": 9.935, "c": 6.403, "beta": 114.4}, "sites": [["Mg", "1a", 0, 0, 0], ["H", "2j", 0.5, 0.2552, 0], ["H", "2n", 0.1896, 0.5, 0.3775], ["H", "4o", 0.0696, 0.267, 0.1341], ["H", "4o", 0.2876, 0.078, 0.418], ["H", "4o", 0.2839, 0.0784, 0.7927], ["C", "2j", 0.5, 0.3638, 0], ["C", "4o", 0.2945, 0.3334, 0.5868], ["C", "4o", 0.3927, 0.4288, 0.7892], ["O", "2i", 0, 0.2089, 0], ["O", "2m", 0.2389, 0, 0.856], ["O", "2m", 0.2699, 0, 0.3196], ["O", "4o", 0.1922, 0.381, 0.3812], ["O", "4o", 0.3172, 0.211, 0.6208]], "relaxed_in": "r²SCAN+rVV10", "starting_structure": "a measured one from the Crystallography Open Database"}, "values": {"refractive_index_at_long_wavelengths": 1.67, "electronic_permittivity": 2.78, "refractive_index_at_589_nm": 1.7, "refractive_index_at_589_nm_by_polarisation": {"at 4° from a": 1.45, "nearly perpendicular to the ab plane": 1.81, "along b": 1.82}, "birefringence_at_long_wavelengths": 0.337, "birefringence_at_589_nm": 0.374, "abbe_number": 24, "onset_of_direct_absorption_at_1_per_μm_eV": 4.36, "onset_above_band_gap_eV": 0.32, "onset_of_direct_absorption_at_10_per_μm_eV": 4.44, "direct_absorption_at_589_nm_per_μm": 0, "efficiency_of_an_ideal_solar_cell_0.5_μm_thick_by_direct_absorption_percent": 0.0}, "ground_state": {"method": "r²SCAN+rVV10", "program": "dft", "energy_above_hull_meV_per_atom": 81, "magnetic_order": "none"}, "notes_on_the_results": {"notes": ["Every transition is moved up by 1.08 eV, which makes the least direct gap 4.11 eV, as in HSE06. The band gap in HSE06 is 4.04 eV, and without phonons nothing is absorbed between the two.", "The transition across r²SCAN+rVV10's least direct gap, at a point near k = (0.28, 0.5, 0.36), is forbidden or nearly so: its Kane energy 2|p|²/m is under 0.01 eV. The first transition at that point whose mean Kane energy is 1 eV or more lies 0.72 eV higher.", "Some polarisation reaches 1 per μm at 4.30 eV, and at 5.19 eV all of them do, a spread of 0.89 eV. The first polarisation lies nearly perpendicular to the ab plane and the last at 11° from a, 72° apart.", "Up to 11 eV, the mean ε₂, smoothed by 0.1 eV, has peaks of 3.3 at 4.8 eV, 2.7 at 5.9 eV, 0.71 at 6.8 eV and 2.4 at 8.4 eV."]}, "run_times": {"this_property": ["HSE06 single point with band energies (41 atoms, 32 k-points, bands at 2 k-points): 27 s on 16 vCPUs (AMD EPYC).", "r²SCAN+rVV10 single point with independent-particle optics (41 atoms, 48 k-points, 24-point k-mesh for the optics, 168 bands, k·p interpolation between the k-points): 29 s on 16 vCPUs (AMD EPYC).", "r²SCAN+rVV10 single point with independent-particle optics (41 atoms, 48 k-points, 1 k-point for the optics, 56 empty bands): 17 s on 16 vCPUs (AMD EPYC).", "Together these used 19 vCPU-minutes."]}}